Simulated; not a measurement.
{"formula": "CsRbY2S4", "space_group": "P-6m2", "property": "band gap", "method": {"name": "HSE06, without phonons or spin–orbit coupling, but for the values that name the coupling", "program": "dft", "known_error": "In our tests on 150 semiconductors to which it gave 1 to 4 eV, HSE06 missed the measured gap by 0.3 eV on average, and was up to about 1 eV too narrow in ionic ones."}, "values": {"band_gap_eV": 3.22, "gap_type": "indirect", "valence_top_at": "A", "conduction_bottom_at": "M", "least_direct_gap_eV": 3.91, "least_direct_gap_at": "M", "band_gap_with_spin_orbit_eV": 3.18}, "structure": {"cell": {"a": 4.051, "c": 15.622}, "sites": [["Cs", "1a", 0, 0, 0], ["Rb", "1d", "1/3", "2/3", 0.5], ["Y", "2i", "2/3", "1/3", 0.2566], ["S", "2g", 0, 0, 0.351], ["S", "2h", "1/3", "2/3", 0.1623]], "relaxed_in": "r²SCAN+rVV10", "starting_structure": "a calculated one from the Open Quantum Materials Database"}, "ground_state": {"method": "r²SCAN+rVV10", "program": "dft", "energy_above_hull_meV_per_atom": 0, "band_gap_eV": 2.61, "magnetic_order": "none"}, "notes_on_the_results": {"notes": ["The gap with spin–orbit coupling is HSE06's, less the 0.04 eV that the coupling takes from the gap in r²SCAN on this structure."]}, "run_times": {"this_property": ["HSE06 single point (8 atoms, 72 k-points): 14 s on 16 vCPUs (Intel Xeon).", "r²SCAN single point, 2 runs (8 atoms): 6 s (72 k-points) and 8 s (243 k-points) on 4 vCPUs (Intel Xeon).", "r²SCAN single point with band energies, 2 runs (8 atoms, 72 k-points): 13 s (bands at 15 k-points) and 19 s (bands at 48 k-points) on 4 vCPUs (Intel Xeon).", "r²SCAN+SOC single point with band energies (8 atoms, 72 k-points, with a search for the band edges over many further k-points): 20 s on 16 vCPUs (Intel Xeon).", "Together these used 12 vCPU-minutes.", "Of these, the runs added for a study of the band edges with spin–orbit coupling (methods run: r²SCAN, r²SCAN+SOC) used 8.4 vCPU-minutes.", "A calculation may also rest on runs that weren't added for it."]}}